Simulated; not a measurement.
{"formula": "Cu2WO5", "space_group": "C2/m", "property": "surface energy and band edges", "of": {"face": "(4 0 -1)", "termination": "O (out of 5 O), with CuW0.5 (out of Cu4W2) at 0.98 Å, 1.5 O (out of 5 O) at 1.89 Å, 3.5 O (out of 5 O) at 2.27 Å, Cu3W1.5 (out of Cu4W2) at 3.24 Å, 4 O (out of 5 O) at 4.18 Å and 5 O at 4.57 Å beneath it as cut"}, "method": {"name": "r²SCAN on a slab", "program": "dft", "known_error": "Magnets with a gap are untested, and on ten faces of other crystals ionisation energies were on average 0.8 eV too low in r²SCAN and 0.4 eV off in HSE06, and up to 1.7 and 1.1 too low."}, "notes": ["The slab was started in the crystal's magnetic order, and no other was tried at the face.", "The band edges are the crystal's own, and leave out the face's states in the gap.", "The moments are sizes, for each element's outermost atoms, however deep those lie. Each is within a sphere whose radius is about 0.4 of its atom's shortest bond, so a change in that bond at the face changes the value by that alone.", "The cut isn't flat, but goes round some atoms.", "The cut breaks 12.9 Cu–O (1.92 to 2.44 Å) bonds per nm², for the two new faces together.", "The slab's atoms weren't shaken in DFT, so any distortion that orders the orbitals at the face may have been missed. In our tests with a U on six faces whose ions have a choice of orbitals, shaking lowered two surface energies, by 12 and 23%.", "The slab is bare and stoichiometric. A learned potential (PET-OMat) chose its cut and starting positions, from which r²SCAN relaxed it, with its middle held. A reconstruction may have been missed.", "The values leave out spin–orbit coupling.", "The remaining notes are on the crystal's structure and ground state.", "r²SCAN can choose the wrong magnetic order, or give one to a crystal that really has none."], "caution": "Some of these results are doubtful; see the notes after them.", "structure": {"cell": {"a": 9.529, "b": 6.509, "c": 8.098, "beta": 121.18}, "sites": [["Cu", "4e", 0.25, 0.25, 0], ["Cu", "4i", 0.0577, 0, 0.198], ["W", "4i", 0.409, 0, 0.6897], ["O", "4i", 0.1545, 0, 0.0339], ["O", "4i", 0.2571, 0, 0.4402], ["O", "4i", 0.3198, 0, 0.8323], ["O", "8j", 0.0364, 0.275, 0.7511]], "relaxed_in": "r²SCAN", "starting_structure": "a calculated one from the Open Quantum Materials Database", "slab": {"atoms": 256, "thickness_A": 18.4, "surface_cell": {"a": 6.51, "b": 28.64, "gamma": 90.0}}}, "values": {"surface_energy_J_per_m2": 0.62, "ionisation_energy_eV": 6.45, "electron_affinity_eV": 5.36, "gap_at_face_eV": 0.54, "empty_surface_states_below_conduction_bottom_eV": 0.54, "tensile_surface_stress_averaged_over_directions_N_per_m": 0.9, "outer_atoms_move_out_from_slab_middle_A": {"O": {"least": -0.36, "greatest": -0.23}}, "moment_within_spheres_of_topmost_atoms_μB": {"Cu": 0.56}, "their_moment_within_spheres_in_the_crystal_μB": {"Cu": 0.64}}, "ground_state": {"method": "r²SCAN", "program": "dft", "energy_above_hull_meV_per_atom": 69, "magnetic_order": "antiferromagnetic"}, "notes_on_the_results": {"notes": ["Those differ slightly, which adds to the error of any difference between the runs, and can by itself fail a check.", "The surface energy isn't converged with thickness, or else the two slabs' spins or orbitals are in different states: a thinner slab gives 0.72 J/m².", "A calculation of the band edges in HSE06 failed.", "The remaining notes are on the crystal's structure and ground state.", "In its magnetic order, a distortion shifts atoms by up to 0.02 Å, which is averaged out in the structure that is given.", "Without a U, the gap in r²SCAN of a compound with moments on an open d shell can be several times too narrow."]}, "run_times": {"this_property": ["The learned potential PET-OMat, first guess at the structure, which DFT may not use (32 atoms): 14 s on 4 vCPUs (AMD EPYC).", "The learned potential PET-OMat, screening and relaxations of candidate slabs, 6 runs: from 13 s (at most 96 atoms) to 12 min (at most 195 atoms, 1 face) on 16 vCPUs (AMD EPYC), summing to 38 min.", "r²SCAN relaxation in a fixed cell, 4 runs (spin-polarised, cell with vacuum): from 2.2 min (64 atoms, 6 k-points, 8 steps) to 6.2 min (96 atoms, 12 k-points, 8 steps) on 16 vCPUs (AMD EPYC), summing to 16 min.", "r²SCAN single point, 10 runs (spin-polarised): from 20 s (32 atoms, 30 k-points) to 6.2 min (160 atoms, 6 k-points, cell with vacuum) on 16 vCPUs (AMD EPYC), summing to 22 min.", "r²SCAN single point with band energies, 3 runs (spin-polarised): from 17 s (32 atoms, 24 k-points, bands at 1 k-point) to 7.0 min (96 atoms, 20 k-points, bands at 16 k-points, cell with vacuum) on 16 vCPUs (AMD EPYC), summing to 14 min.", "HSE06 single point with band energies (32 atoms, 24 k-points, bands at 3 k-points, spin-polarised): 1.8 min on 32 vCPUs (AMD EPYC).", "HSE06 single point (64 atoms, 6 k-points, spin-polarised, cell with vacuum): 67 min on 32 vCPUs (AMD EPYC).", "HSE06 single point (64 atoms, 6 k-points, spin-polarised, cell with vacuum): 6.6 min on 16 vCPUs (AMD EPYC).", "r²SCAN relaxation in a fixed cell (160 atoms, 3 k-points, spin-polarised, cell with vacuum, 8 steps): 7.0 min on 16 vCPUs (AMD EPYC).", "r²SCAN relaxation in a fixed cell (256 atoms, 4 k-points, spin-polarised, cell with vacuum, 8 steps): 9.7 min on 32 vCPUs (AMD EPYC).", "r²SCAN single point, 3 runs (spin-polarised): from 32 s (32 atoms, 75 k-points) to 5.6 min (160 atoms, 5 k-points, cell with vacuum) on 16 vCPUs (AMD EPYC), summing to 9.2 min.", "r²SCAN single point (256 atoms, 5 k-points, spin-polarised, cell with vacuum): 6.5 min on 32 vCPUs (AMD EPYC).", "r²SCAN single point with band energies (256 atoms, 5 k-points, bands at 10 k-points, spin-polarised, cell with vacuum): 15 min on 32 vCPUs (AMD EPYC).", "HSE06 single point, out of memory (160 atoms, 3 k-points, spin-polarised, cell with vacuum): 23 s on 16 vCPUs (AMD EPYC).", "Together these used 84 vCPU-hours.", "These runs were for 4 cuts of its faces together."]}}